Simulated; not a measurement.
{"formula": "LiLa2RuO6", "space_group": "P2_1/c", "property": "Bader charges", "method": {"name": "r²SCAN, with Bader's analysis of the density", "program": "our DFT code", "known_error": "In our tests on over 100 crystals, our DFT code's and VASP's mean charges of an element differed by 0.01 e in the median, and by about 0.3 e at most, in perchlorates, where our DFT code's match a calculation with all the electrons."}, "notes": ["A Bader charge is not an oxidation state: in a salt it's usually smaller, and in an alloy it also counts how the atoms share the space.", "Our own script averages the atoms' charges, and gives any maximum of the density on a bond between two like atoms of a non-metal or metalloid to those atoms.", "The remaining notes are on the crystal's structure and ground state.", "r²SCAN can choose the wrong magnetic order, or give one to a crystal that really has none."], "caution": "The crystal's structure or ground state is in some doubt; see the notes after the results.", "values": {"mean_charges_e": {"Li": 0.9, "La": 2.17, "Ru": 2.06, "O": -1.22}, "mean_basin_volumes_Å3": {"Li": 2.9, "La": 17.6, "Ru": 9.5, "O": 12.5}}, "structure": {"cell": {"a": 5.548, "b": 5.648, "c": 9.599, "beta": 125.25}, "sites": [["Li", "2a", 0, 0, 0], ["La", "4e", 0.2404, 0.047, 0.7489], ["Ru", "2d", 0.5, 0, 0.5], ["O", "4e", 0.1769, 0.1981, 0.4589], ["O", "4e", 0.2604, 0.7184, 0.4565], ["O", "4e", 0.338, 0.0195, 0.2582]], "relaxed_in": "r²SCAN", "starting_structure": "a measured one from the Crystallography Open Database"}, "ground_state": {"method": "r²SCAN", "program": "our DFT code", "energy_above_hull_meV_per_atom": 0, "magnetic_order": "antiferromagnetic"}, "notes_on_the_results": {"notes": ["The remaining notes are on the crystal's structure and ground state.", "Without a U, the gap in r²SCAN of a compound with moments on an open d shell can be several times too narrow.", "The ground state leaves out spin–orbit coupling, which is strong on Ru, and can change or remove the moments, and with them the order and any gap."]}, "run_times": {"this_property": ["Our DFT code, r²SCAN single point with Bader charges (40 atoms, 96 k-points, spin-polarised): 69 s on 16 vCPUs (AMD EPYC)."]}}